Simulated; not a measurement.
{"formula": "Y4Al2O9", "space_group": "P2_1/c", "property": "point defect", "of": {"defect": "Zr on Y's site", "site": ["Y", "4e", 0.2764, 0.0941, 0.8051]}, "method": {"name": "r²SCAN supercell at one k-point, searched from several starting structures in PBEsol, corrected for its size, and set against HSE06's band edges", "program": "VASP 6.6.1, with our DFT code for the band edges and the permittivity, and pydefect 0.10.1 for the correction", "known_error": "Twenty donors' levels were 0.15 eV from measured ones on average, but the seven deeper than 0.1 eV were 0.4 off and the worst 1.4; formation energies were 0.5 eV off for Schottky and Frenkel pairs, nearly all in halides, and a like calculation of neutral oxygen vacancies was 0.8 eV off."}, "notes": ["Where Zr has a partly filled d or f shell, its levels are less sure, since r²SCAN misplaces such a shell.", "The remaining notes are on the crystal's structure and ground state.", "The gap in r²SCAN is typically 20 to 30% too narrow, by our tests."], "caution": "Some of these results are doubtful; see the notes after them.", "values": {"host_band_gap_eV": 6.13, "stable_charges": null, "transition_levels": [{"charges": "+1/0", "above_valence_band_eV": null, "below_conduction_band_eV": null}, {"charges": "0/-1", "above_valence_band_eV": null, "below_conduction_band_eV": null}], "formation_energy_with_fermi_level_at_valence_band_top_eV": {"+1": -4.03, "0": null, "-1": 6.77}, "formation_energy_with_fermi_level_in_mid_gap_eV": -0.97, "growth_for_these_energies": {"favours_the_defect": "most", "chemical_potentials_from_elements_at_0_K_eV": {"Zr": -0.78, "Y": -1.68}, "in_equilibrium_with": ["the phases into which the crystal would decompose, in its place", "solid YAlO₃ from the Materials Project", "solid ZrAl₂ from the Materials Project", "solid Y₄Zr₃O₁₂ from the Materials Project"]}, "unpaired_electrons": {"+1": 0, "0": 1, "-1": 0}}, "structure": {"cell": {"a": 7.347, "b": 10.415, "c": 11.135, "beta": 108.35}, "sites": [["Y", "4e", 0.0852, 0.117, 0.4117], ["Y", "4e", 0.2321, 0.6118, 0.7131], ["Y", "4e", 0.2764, 0.0941, 0.8051], ["Y", "4e", 0.4092, 0.6326, 0.0587], ["Al", "4e", 0.0883, 0.6801, 0.3842], ["Al", "4e", 0.4551, 0.1748, 0.1243], ["O", "4e", 0.0258, 0.5244, 0.3293], ["O", "4e", 0.0332, 0.2286, 0.7477], ["O", "4e", 0.1134, 0.7366, 0.5366], ["O", "4e", 0.1891, 0.0033, 0.6064], ["O", "4e", 0.3185, 0.7228, 0.3824], ["O", "4e", 0.3218, 0.2366, 0.9779], ["O", "4e", 0.3334, 0.0002, 0.3911], ["O", "4e", 0.4329, 0.0104, 0.1414], ["O", "4e", 0.4759, 0.2418, 0.7659]], "relaxed_in": "r²SCAN", "starting_structure": "a calculated one from the Materials Project"}, "ground_state": {"method": "r²SCAN", "program": "our DFT code", "energy_above_hull_meV_per_atom": 22, "magnetic_order": "none"}, "notes_on_the_results": {"notes": ["Charges from +1 to −1 were calculated, in a supercell of 120 atoms whose images lie 11.2 Å apart. There, at one mean-value k-point, away from Γ, VASP relaxed eleven defect structures with PBEsol, and then, with r²SCAN, the best at each charge that the defect held. A relaxation stops, often at its first step in the second functional, once it is predicted to gain under 4 meV more in the first or 8 meV in the second, and that gain is counted. One that runs out of steps may have up to 50 meV left. The size correction (after Kumagai and Oba) uses a static permittivity of 12.4 to 14.3 by axis. Of three sites it is on the one that is lowest at a charge of +1, by 0.28 and 0.33 eV in PBEsol. Its other charges were started only there, and on another site its levels may differ. Of the four sites that Y has, only three were calculated.", "Aligned by the mean electrostatic potential, HSE06's valence-band top lies 0.77 eV below r²SCAN's, and its conduction-band bottom 0.21 eV above r²SCAN's, whose gap is 5.14 eV with the supercell's settings. Unless it is said below, a deep level stays put while those edges move, so its depth changes by that edge's shift.", "The charges' crossing (+1/−1) lies 5.40 eV above the valence-band top.", "At a charge of +1, it has 6 O at 2.05 to 2.24 Å, where Y had 6 O at 2.20 to 2.37 Å. At a charge of −1, it has 6 O at 2.07 to 2.41 Å, where Y had 6 O at 2.20 to 2.37 Å, and lies 0.4 Å off the site. At a charge of 0 the defect has the localised electron. 82% of its orbital is on one Zr. The Zr's 6 bonds to O, of 2.05 to 2.24 Å, lengthen by between 0.06 and 0.14 Å.", "These energies put the crystal 22 meV per atom above its competing phases of other formulas, which is within the functional's error, so it is taken as level with them, which narrows the chemical potentials' range or fixes them.", "The following capture's numbers are only for information, and aren't settled, since the energy of one of its two charges isn't. At a charge of 0 the defect can capture a hole from the valence-band top, which frees 4.73 eV. The atoms then move, by 2.1 amu^½ Å in mass-weighted distance, and give 1.21 eV to phonons, so the emission peaks at 3.52 eV. Of that relaxation, 0.36 eV is the correction for the cell's size, mostly for the ions' polarisation beyond it. The motion and its forces are only those within the cell. By the forces that set off that motion, the phonons' mean energy is 67 meV, and so the Huang–Rhys factor is 18. That makes the band 0.67 eV wide at half its height in the cold, and 0.72 eV at 300 K. The two states' parabolas cross 2.6 eV up, which is the classical barrier to capture without light. Any error in HSE06's gap passes into these energies.", "At a charge of 0 the electron settles deeply on Zr, whose empty d levels r²SCAN may put far too low, so that charge's energy and levels aren't settled.", "These numbers aren't settled, and are only for information. The charges that came out stable are +1, 0 and −1. With the Fermi level at the valence-band top, the formation energy came out at 0.70 eV at a charge of 0. A localised carrier's energy is from an orbital of the distorted cell without it, and moves with its band edge from r²SCAN to HSE06. Counted from the valence-band top, the runs put the level (+1/0) at 4.72 eV and the level (0/−1) at 6.07 eV.", "O₂ is taken as no richer than at 1000 K and 1 bar, and all else is at 0 K. With the Fermi level less than 4.03 eV above the valence-band top its energy is below zero, so it would form until it had pushed the Fermi level back.", "Only the nearest neighbours are listed, so longer bonds may be left out. HSE06 often makes so wide a gap too narrow, by a few tenths of an eV or, in the widest, by over 2 eV, so levels may lie further from one edge or both than is given, and one just inside the true gap may be missed. The edges' error also passes into the formation energies of charged states, and of those with a shallow or localised carrier.", "Another form of this crystal is 2 meV per atom lower, so this one may be unstable to a distortion that this supercell can't hold."]}, "run_times": {"this_property": ["Our DFT code, r²SCAN single point (60 atoms, 12 k-points): 17 s on 16 vCPUs (AMD EPYC).", "Our DFT code, HSE06 single point with band energies (60 atoms, 6 k-points, bands at 1 k-point): 2.3 min on 32 vCPUs (AMD EPYC).", "Our DFT code, r²SCAN single point with band energies (60 atoms, 36 k-points, bands at 4 k-points): 21 s on 16 vCPUs (AMD EPYC).", "Our DFT code, r²SCAN DFPT Γ-point phonons, permittivity and Born charges with their ground state (60 atoms, 12 k-points, further k-points of its own for the field's response): 6.9 min on 16 vCPUs (AMD EPYC).", "pydefect, finite-size charge corrections, 16 runs: 2 to 6 s each on 4 vCPUs, summing to 47 s.", "Its runs, timed or not, include those on the perfect crystal, and any on an element, but not those behind its hull of competing phases."]}}